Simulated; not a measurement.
{"formula": "MnCoNi14", "space_group": "Amm2", "property": "magnetocrystalline anisotropy and orbital moments", "method": {"name": "r²SCAN with spin–orbit coupling, in the projected form, by second variation, summed by tetrahedra", "program": "dft", "known_error": "On 20 ferromagnetic metals in our tests, given their measured structures and orders, it had the measured easy direction for 16 and the anisotropy constant within a factor of two for 10, but another order can reverse its sign. r²SCAN has no unique form for spins that can tilt. On 60 random magnets with small cells, in the DFT code but with smearing, older PAW data and coarser k-meshes, the spin–orbit part in its multicollinear form, which we trust less, differed from the projected form's by a median of 21%, and had the other sign for 6. In the projected form, second variation came within 10% of self-consistent runs for 56 of the 58 of those that had both."}, "notes": ["The anisotropy is for 0 K, and includes the dipolar energy. We haven't tested the orbital moments against measurements.", "An element's sites are numbered as they come in the structure.", "The remaining notes are on the crystal's structure and ground state.", "r²SCAN puts the magnetic metals Cr, Fe and Co too low in energy beside many of their compounds, so one that has been made can seem unstable, most of all where that element is among its competing phases.", "r²SCAN can give a metal moments that are too large, or that the real one lacks, and can choose the wrong order."], "caution": "Some of these results are doubtful; see the notes after them.", "structure": {"cell": {"a": 8.098, "b": 4.942, "c": 8.563}, "sites": [["Mn", "2a", 0, 0, 0], ["Co", "2a", 0, 0, 0.4989], ["Ni", "2b", 0.5, 0, 0.1693], ["Ni", "2b", 0.5, 0, 0.6684], ["Ni", "4c", 0.2475, 0, 0.3364], ["Ni", "4c", 0.2522, 0, 0.8356], ["Ni", "4d", 0, 0.2494, 0.7495], ["Ni", "4e", 0.5, 0.2489, 0.4173], ["Ni", "8f", 0.2514, 0.2489, 0.5857]], "relaxed_in": "r²SCAN", "starting_structure": "a calculated one from the Alexandria database"}, "values": {"anisotropy_constant_MJ_per_m3": 0.026, "anisotropy_energy_meV_per_magnetic_atom": 0.0017, "easy_axis": "b", "hard_axis": "a", "direction_is_clear_of_the_k_point_error": false, "spin_magnetisation_T": 1.08, "orbital_moments_μB": {"spins along b": {"Mn": 0.015, "Co": 0.082, "Ni1": 0.057, "Ni2": 0.059, "Ni3": 0.059, "Ni4": 0.052, "Ni5": 0.04, "Ni6": 0.046, "Ni7": 0.048}, "spins along c": {"Mn": 0.015, "Co": 0.075, "Ni1": 0.055, "Ni2": 0.059, "Ni3": 0.058, "Ni4": 0.05, "Ni5": 0.043, "Ni6": 0.048, "Ni7": 0.049}}}, "ground_state": {"method": "r²SCAN", "program": "dft", "energy_above_hull_meV_per_atom": 38, "magnetic_order": "ferromagnetic"}, "notes_on_the_results": {"notes": ["Spin–orbit coupling is added to the collinear state by second variation. In r²SCAN the spin moments within atomic spheres are Mn 3.47, Co 1.98, Ni1 0.79, Ni2 0.83, Ni3 0.86, Ni4 0.82, Ni5 0.79, Ni6 0.82, Ni7 0.81 μB. The magnetic atoms are taken to be those of Mn, Co, Ni1, Ni2, Ni3, Ni4, Ni5, Ni6 and Ni7.", "The easiest direction comes out as b. Spins along c cost 0.0017 meV per magnetic atom more, and along a, the hardest, 0.0087. The barrier between the first two is K = 0.026 MJ/m³, to within about 0.052 from the k-points and how they are summed. K is too near its error, so which direction is easier isn't settled.", "In meV per magnetic atom, the energy along c less that along b is made of +0.0005 from spin–orbit coupling in second variation with smearing, −0.0023 from removing the smearing and +0.0035 from the dipolar fields between the atoms (without a sample's shape). Half the change in each element's spin–orbit energy is Mn +0.0015, Co −0.0002, Ni −0.0009. That splits what two elements cause together equally between them, and would add up to the first part if second order were exact. The shares leave out what removing the smearing adds, so they are at best a rough guide to which element causes the anisotropy.", "Orbital moments are means over a site's atoms, projected on orthogonalised (Löwdin) atomic orbitals, in second variation, and positive where parallel to the atom's spin.", "The anisotropy field 2|K|/M would be 0.060 T and the hardness 0.17, but no field, magnetic hardness or energy product is given as a value, since K's sign isn't settled.", "The elements' parts nearly cancel, so second variation may be far off a self-consistent result.", "The dipolar part is summed over the spin density of the run without spin–orbit coupling. It leaves out each atom's field on itself, taking an atom to be all the points that lie nearest to it.", "In its projected form, r²SCAN sees the spin density only along the direction that is being tested, so a tilt of the spins away from that direction has no exchange field.", "The finest k-mesh has 2,048 points. The directions' energies are summed on it by tetrahedra, which have no smearing but converge more slowly with the k-mesh. The density, the spin and orbital moments and the elements' shares have a Gaussian smearing of 0.1 eV. The PAW data and the cutoff, of 561 eV, are the defaults of the DFT code."]}, "run_times": {"this_property": ["r²SCAN single point (16 atoms, 256 k-points, spin-polarised): 2.3 min on 8 vCPUs (Intel Xeon).", "NumPy and SciPy, dipolar sum over the spin density: 5 s on 8 vCPUs (Intel Xeon).", "r²SCAN single point with force-theorem magnetic anisotropy, continued from the converged state (16 atoms, 256 k-points, 2,048-point k-mesh for the non-self-consistent bands, spin-polarised): 12 min on 8 vCPUs (Intel Xeon).", "Together these used 1.9 vCPU-hours."]}}